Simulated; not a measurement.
{"formula": "LiBNH5", "space_group": "Pbca", "property": "band gap under pressure", "method": {"name": "r²SCAN+rVV10, from cells of slightly less and more volume with the shape and atoms relaxed, at 0 K", "program": "dft", "known_error": "In our tests of r²SCAN on nine mostly stiff crystals without moments, the gap's dE/d ln V was on average 1.0 eV from the measured one and its dE/dP 7 meV per GPa, though a soft crystal's error per GPa can be many times that."}, "notes": ["Its molecules, chains or layers are only weakly bound to one another, so the modulus, and any slope per GPa, is rough.", "The remaining notes are on the crystal's structure and ground state.", "The gap in r²SCAN+rVV10 is typically 20 to 30% too narrow, by our tests."], "caution": "Some of these results are doubtful; see the notes after them.", "values": {"gap_slope_with_pressure_meV_per_GPa": 33.1, "gap_slope_with_log_volume_eV": -0.69, "least_direct_gap_slope_with_log_volume_eV": -1.27, "hydrostatic_bulk_modulus_GPa": 20.9}, "structure": {"cell": {"a": 5.075, "b": 6.856, "c": 13.385}, "sites": [["Li", "8c", 0.0732, 0.0516, 0.1745], ["B", "8c", 0.0441, 0.5986, 0.8503], ["N", "8c", 0.2056, 0.0667, 0.913], ["H", "8c", 0.0412, 0.561, 0.1778], ["H", "8c", 0.0977, 0.6927, 0.7749], ["H", "8c", 0.1295, 0.1962, 0.936], ["H", "8c", 0.141, 0.1832, 0.6072], ["H", "8c", 0.2576, 0.0079, 0.4771]], "relaxed_in": "r²SCAN+rVV10", "starting_structure": "a calculated one from the Materials Project"}, "ground_state": {"method": "r²SCAN+rVV10", "program": "dft", "energy_above_hull_meV_per_atom": 35, "band_gap_eV": 4.67, "magnetic_order": "none"}, "notes_on_the_results": {"notes": ["With 2% less and more volume (steps of 0.02 in ln V), and the shape and atoms relaxed, the pressure changes by +0.44 and −0.39 GPa, which is a bulk modulus of 20.9 GPa. Each 1% of volume changes a by 0.26%, b by 0.38% and c by 0.36%.", "The r²SCAN+rVV10 gap changes by +14 meV when squeezed and by −13 meV when stretched, so dE/d ln V is −0.69 eV and dE/dP is 33.1 meV per GPa.", "The least direct gap changes by +26 meV when squeezed and by −25 meV when stretched, so its dE/d ln V is −1.27 eV and its dE/dP is 61.0 meV per GPa.", "A slope of under 1 eV in the volume is within the method's error, so even its sign is unsure."]}, "run_times": {"this_property": ["r²SCAN+rVV10 relaxation in a fixed cell, 6 runs (64 atoms, 80 k-points): from 13 s (1 step) to 29 s (7 steps) on 16 vCPUs (AMD EPYC), summing to 2.0 min.", "r²SCAN+rVV10 single point with band energies, 3 runs (64 atoms, 24 k-points, bands at 30 k-points): 9 to 10 s each on 16 vCPUs (AMD EPYC), summing to 29 s.", "Together these used 40 vCPU-minutes."]}}